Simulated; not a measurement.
{"material": "amorphous La₀.₈Al₀.₂O₁.₂₉N₀.₁₄ on 4H-SiC", "family": "amorphous insulators on GaN and silicon carbide", "design": {"channel": "4H-SiC", "host": "La", "guest": "Al", "share": 0.2, "nitrogen": 0.1}, "what": "one periodic stack of amorphous La₀.₈Al₀.₂O₁.₂₉N₀.₁₄ and 4H-SiC(0001), with two interfaces", "formula": "Al7La29C120H24N6O57Si120", "method": "Quenched from the melt with the learned potential PET-MAD, and partly relaxed in r²SCAN with the channel's inner planes held. The barriers use this stack's line-up, HSE06 edges for the channel, and dielectric-dependent PBE0 edges for the vibrating glass. The channel is two mirrored halves, whose backs are capped with hydrogen and face each other across a gap.", "check_against_measurements": {"summary": "Barriers for holes were compared with 18 photoemission values from three groups, mostly of simple oxides on GaN. A change of insulator within one group's values was 0.63 eV off, against 1.03 eV for predicting no change, but among the metal oxides alone it was hardly better than predicting no change. Barriers for electrons failed the same check (1.6 eV off, no better than no change), and oxynitrides, the interface's own dipole and the other properties are unchecked.", "properties": {"barrier for holes": {"bar": "missed, with an error in a change of 0.63 eV, where 0.5 was allowed and predicting no change gives 1.03", "least_change_taken_as_resolved": "0.65 eV"}}, "failed": {"barrier for electrons": "an error in a change of 1.63 eV, against a bar of 0.50 and 1.60 for predicting no change"}}, "known_limit": "Against 12 measured cases on GaN and SiC, ten of this method's conduction edges were within about 0.8 eV, as often high as low. MgO's was about 3 eV too low, and that of an oxide of Al and Ti 1.5 eV too high. So a change in the barrier for electrons between insulators was no better than predicting none.", "caveats": ["By our own rule, a cell is partly crystallised if its cations' strongest Bragg peak is over half a perfect crystal's. Glassy ones have 0.15 to 0.4 of it, and some lie between.", "The hybrid's gaps of these glasses can miss those of real films by about 2 eV either way. Silica's is 9.9 eV against a measured 8.9 (Afanas'ev and Stesmans, 2000), and MgO's barriers on GaN are 2.3 eV for holes and 0.1 for electrons, against a measured 1.2 and 2.8 (Supardan and colleagues, 2019)."], "quench_ps": 13.8, "partly_crystallised": false, "strongest_bragg_peak_of_the_cations": 0.388, "barriers_ev": {"electrons": 0.059, "holes": 0.978}, "r2scan_gap_at_one_k_point_ev": 1.106, "largest_force_left_ev_angstrom": 0.403, "structure_from_learned_potential": {"lattice_angstrom": [[9.228, 5.328, 0.0], [-9.228, 5.328, 0.0], [0.0, 0.0, 45.601]], "sites_fractional": [["Si", 0.9964, 0.4996, 0.6027], ["Si", 0.1621, 0.8342, 0.6014], ["Si", 0.0, 0.9984, 0.6005], ["Si", 0.1647, 0.334, 0.6007], ["Si", 0.3311, 0.6686, 0.604], ["Si", 0.3312, 0.167, 0.597], ["Si", 0.5011, 0.5014, 0.6016], ["Si", 0.6679, 0.8361, 0.6019], ["Si", 0.4984, 0.0029, 0.6022], ["Si", 0.6654, 0.3323, 0.6012], ["Si", 0.8332, 0.6687, 0.6014], ["Si", 0.833, 0.1666, 0.5996], ["C", 0.1651, 0.6669, 0.5886], ["C", 0.3314, 0.9991, 0.5869], ["C", 0.1654, 0.1688, 0.5861], ["C", 0.3329, 0.5022, 0.5886], ["C", 0.4977, 0.8343, 0.5886], ["C", 0.5005, 0.3351, 0.5867], ["C", 0.666, 0.6677, 0.5874], ["C", 0.8333, 0.0003, 0.5865], ["C", 0.6655, 0.1663, 0.5872], ["C", 0.8315, 0.5001, 0.5876], ["C", 0.9984, 0.8328, 0.5863], ["C", 0.9994, 0.3354, 0.5869], ["Si", 0.1664, 0.6665, 0.5466], ["Si", 0.3329, 0.9995, 0.5456], ["Si", 0.1664, 0.167, 0.5451], ["Si", 0.3333, 0.501, 0.5465], ["Si", 0.4992, 0.8333, 0.5467], ["Si", 0.5002, 0.3338, 0.5454], ["Si", 0.6666, 0.6669, 0.5461], ["Si", 0.833, 0.9996, 0.5457], ["Si", 0.6664, 0.1663, 0.5458], ["Si", 0.8332, 0.5001, 0.5462], ["Si", 0.9994, 0.8328, 0.5456], ["Si", 1.0, 0.334, 0.5458], ["C", 0.1667, 0.5, 0.5321], ["C", 0.3333, 0.8333, 0.5321], ["C", 0.1667, 1.0, 0.5321], ["C", 0.3333, 0.3333, 0.5321], ["C", 0.5, 0.6667, 0.5321], ["C", 0.5, 0.1667, 0.5321], ["C", 0.6667, 0.5, 0.5321], ["C", 0.8333, 0.8333, 0.5321], ["C", 0.6667, 1.0, 0.5321], ["C", 0.8333, 0.3333, 0.5321], ["C", 0.0, 0.6667, 0.5321], ["C", 0.0, 0.1667, 0.5321], ["Si", 0.1667, 0.5, 0.4905], ["Si", 0.3333, 0.8333, 0.4905], ["Si", 0.1667, 1.0, 0.4905], ["Si", 0.3333, 0.3333, 0.4905], ["Si", 0.5, 0.6667, 0.4905], ["Si", 0.5, 0.1667, 0.4905], ["Si", 0.6667, 0.5, 0.4905], ["Si", 0.8333, 0.8333, 0.4905], ["Si", 0.6667, 1.0, 0.4905], ["Si", 0.8333, 0.3333, 0.4905], ["Si", 0.0, 0.6667, 0.4905], ["Si", 0.0, 0.1667, 0.4905], ["C", 0.1667, 0.6667, 0.4767], ["C", 0.3333, 0.0, 0.4767], ["C", 0.1667, 0.1667, 0.4767], ["C", 0.3333, 0.5, 0.4767], ["C", 0.5, 0.8333, 0.4767], ["C", 0.5, 0.3333, 0.4767], ["C", 0.6667, 0.6667, 0.4767], ["C", 0.8333, 0.0, 0.4767], ["C", 0.6667, 0.1667, 0.4767], ["C", 0.8333, 0.5, 0.4767], ["C", 0.0, 0.8333, 0.4767], ["C", 0.0, 0.3333, 0.4767], ["Si", 0.1667, 0.6667, 0.4353], ["Si", 0.3333, 0.0, 0.4353], ["Si", 0.1667, 0.1667, 0.4353], ["Si", 0.3333, 0.5, 0.4353], ["Si", 0.5, 0.8333, 0.4353], ["Si", 0.5, 0.3333, 0.4353], ["Si", 0.6667, 0.6667, 0.4353], ["Si", 0.8333, 0.0, 0.4353], ["Si", 0.6667, 0.1667, 0.4353], ["Si", 0.8333, 0.5, 0.4353], ["Si", 0.0, 0.8333, 0.4353], ["Si", 0.0, 0.3333, 0.4353], ["C", 1.0, 0.5, 0.4216], ["C", 0.1667, 0.8333, 0.4216], ["C", 0.0, 0.0, 0.4216], ["C", 0.1667, 0.3333, 0.4216], ["C", 0.3333, 0.6667, 0.4216], ["C", 0.3333, 0.1667, 0.4216], ["C", 0.5, 0.5, 0.4216], ["C", 0.6667, 0.8333, 0.4216], ["C", 0.5, 1.0, 0.4216], ["C", 0.6667, 0.3333, 0.4216], ["C", 0.8333, 0.6667, 0.4216], ["C", 0.8333, 0.1667, 0.4216], ["Si", 1.0, 0.5, 0.3801], ["Si", 0.1667, 0.8333, 0.3801], ["Si", 0.0, 0.0, 0.3801], ["Si", 0.1667, 0.3333, 0.3801], ["Si", 0.3333, 0.6667, 0.3801], ["Si", 0.3333, 0.1667, 0.3801], ["Si", 0.5, 0.5, 0.3801], ["Si", 0.6667, 0.8333, 0.3801], ["Si", 0.5, 1.0, 0.3801], ["Si", 0.6667, 0.3333, 0.3801], ["Si", 0.8333, 0.6667, 0.3801], ["Si", 0.8333, 0.1667, 0.3801], ["C", 0.1667, 0.6667, 0.3663], ["C", 0.3333, 0.0, 0.3663], ["C", 0.1667, 0.1667, 0.3663], ["C", 0.3333, 0.5, 0.3663], ["C", 0.5, 0.8333, 0.3663], ["C", 0.5, 0.3333, 0.3663], ["C", 0.6667, 0.6667, 0.3663], ["C", 0.8333, 0.0, 0.3663], ["C", 0.6667, 0.1667, 0.3663], ["C", 0.8333, 0.5, 0.3663], ["C", 0.0, 0.8333, 0.3663], ["C", 0.0, 0.3333, 0.3663], ["H", 0.1667, 0.6667, 0.3428], ["H", 0.3333, 0.0, 0.3428], ["H", 0.1667, 0.1667, 0.3428], ["H", 0.3333, 0.5, 0.3428], ["H", 0.5, 0.8333, 0.3428], ["H", 0.5, 0.3333, 0.3428], ["H", 0.6667, 0.6667, 0.3428], ["H", 0.8333, 0.0, 0.3428], ["H", 0.6667, 0.1667, 0.3428], ["H", 0.8333, 0.5, 0.3428], ["H", 0.0, 0.8333, 0.3428], ["H", 0.0, 0.3333, 0.3428], ["Si", 0.9964, 0.4968, 0.0007], ["Si", 0.1672, 0.8347, 0.0025], ["Si", 0.0029, 0.0016, 0.9988], ["Si", 0.1713, 0.3394, 0.0005], ["Si", 0.3324, 0.6672, 0.0008], ["Si", 0.334, 0.1686, 0.9989], ["Si", 0.5007, 0.5077, 0.9997], ["Si", 0.673, 0.8395, 0.9994], ["Si", 0.4984, 0.9964, 0.9978], ["Si", 0.6684, 0.3285, 0.999], ["Si", 0.8309, 0.6626, 0.9995], ["Si", 0.8432, 0.1689, 0.9987], ["C", 0.1652, 0.6665, 0.0142], ["C", 0.3348, 0.0021, 0.0136], ["C", 0.1682, 0.1687, 0.013], ["C", 0.335, 0.5037, 0.0145], ["C", 0.5011, 0.833, 0.013], ["C", 0.5017, 0.3361, 0.0119], ["C", 0.6693, 0.6701, 0.0135], ["C", 0.8391, 0.0029, 0.0135], ["C", 0.6692, 0.1624, 0.0123], ["C", 0.8312, 0.4974, 0.0138], ["C", 0.9988, 0.8328, 0.013], ["C", 0.0026, 0.3351, 0.014], ["Si", 0.1664, 0.6665, 0.0557], ["Si", 0.3341, 0.0008, 0.0552], ["Si", 0.1668, 0.1668, 0.0549], ["Si", 0.3338, 0.5008, 0.0556], ["Si", 0.5004, 0.8335, 0.0548], ["Si", 0.5003, 0.3338, 0.0545], ["Si", 0.6671, 0.6673, 0.055], ["Si", 0.8344, 0.0007, 0.055], ["Si", 0.6672, 0.1656, 0.0544], ["Si", 0.8325, 0.4992, 0.0552], ["Si", 0.9993, 0.8334, 0.0552], ["Si", 1.0, 0.3332, 0.0553], ["C", 0.1667, 0.5, 0.0689], ["C", 0.3333, 0.8333, 0.0689], ["C", 0.1667, 1.0, 0.0689], ["C", 0.3333, 0.3333, 0.0689], ["C", 0.5, 0.6667, 0.0689], ["C", 0.5, 0.1667, 0.0689], ["C", 0.6667, 0.5, 0.0689], ["C", 0.8333, 0.8333, 0.0689], ["C", 0.6667, 1.0, 0.0689], ["C", 0.8333, 0.3333, 0.0689], ["C", 0.0, 0.6667, 0.0689], ["C", 0.0, 0.1667, 0.0689], ["Si", 0.1667, 0.5, 0.1104], ["Si", 0.3333, 0.8333, 0.1104], ["Si", 0.1667, 1.0, 0.1104], ["Si", 0.3333, 0.3333, 0.1104], ["Si", 0.5, 0.6667, 0.1104], ["Si", 0.5, 0.1667, 0.1104], ["Si", 0.6667, 0.5, 0.1104], ["Si", 0.8333, 0.8333, 0.1104], ["Si", 0.6667, 1.0, 0.1104], ["Si", 0.8333, 0.3333, 0.1104], ["Si", 0.0, 0.6667, 0.1104], ["Si", 0.0, 0.1667, 0.1104], ["C", 0.1667, 0.6667, 0.1243], ["C", 0.3333, 0.0, 0.1243], ["C", 0.1667, 0.1667, 0.1243], ["C", 0.3333, 0.5, 0.1243], ["C", 0.5, 0.8333, 0.1243], ["C", 0.5, 0.3333, 0.1243], ["C", 0.6667, 0.6667, 0.1243], ["C", 0.8333, 0.0, 0.1243], ["C", 0.6667, 0.1667, 0.1243], ["C", 0.8333, 0.5, 0.1243], ["C", 0.0, 0.8333, 0.1243], ["C", 0.0, 0.3333, 0.1243], ["Si", 0.1667, 0.6667, 0.1657], ["Si", 0.3333, 0.0, 0.1657], ["Si", 0.1667, 0.1667, 0.1657], ["Si", 0.3333, 0.5, 0.1657], ["Si", 0.5, 0.8333, 0.1657], ["Si", 0.5, 0.3333, 0.1657], ["Si", 0.6667, 0.6667, 0.1657], ["Si", 0.8333, 0.0, 0.1657], ["Si", 0.6667, 0.1667, 0.1657], ["Si", 0.8333, 0.5, 0.1657], ["Si", 0.0, 0.8333, 0.1657], ["Si", 0.0, 0.3333, 0.1657], ["C", 1.0, 0.5, 0.1793], ["C", 0.1667, 0.8333, 0.1793], ["C", 0.0, 0.0, 0.1793], ["C", 0.1667, 0.3333, 0.1793], ["C", 0.3333, 0.6667, 0.1793], ["C", 0.3333, 0.1667, 0.1793], ["C", 0.5, 0.5, 0.1793], ["C", 0.6667, 0.8333, 0.1793], ["C", 0.5, 1.0, 0.1793], ["C", 0.6667, 0.3333, 0.1793], ["C", 0.8333, 0.6667, 0.1793], ["C", 0.8333, 0.1667, 0.1793], ["Si", 1.0, 0.5, 0.2209], ["Si", 0.1667, 0.8333, 0.2209], ["Si", 0.0, 0.0, 0.2209], ["Si", 0.1667, 0.3333, 0.2209], ["Si", 0.3333, 0.6667, 0.2209], ["Si", 0.3333, 0.1667, 0.2209], ["Si", 0.5, 0.5, 0.2209], ["Si", 0.6667, 0.8333, 0.2209], ["Si", 0.5, 1.0, 0.2209], ["Si", 0.6667, 0.3333, 0.2209], ["Si", 0.8333, 0.6667, 0.2209], ["Si", 0.8333, 0.1667, 0.2209], ["C", 0.1667, 0.6667, 0.2347], ["C", 0.3333, 0.0, 0.2347], ["C", 0.1667, 0.1667, 0.2347], ["C", 0.3333, 0.5, 0.2347], ["C", 0.5, 0.8333, 0.2347], ["C", 0.5, 0.3333, 0.2347], ["C", 0.6667, 0.6667, 0.2347], ["C", 0.8333, 0.0, 0.2347], ["C", 0.6667, 0.1667, 0.2347], ["C", 0.8333, 0.5, 0.2347], ["C", 0.0, 0.8333, 0.2347], ["C", 0.0, 0.3333, 0.2347], ["H", 0.1667, 0.6667, 0.2582], ["H", 0.3333, 0.0, 0.2582], ["H", 0.1667, 0.1667, 0.2582], ["H", 0.3333, 0.5, 0.2582], ["H", 0.5, 0.8333, 0.2582], ["H", 0.5, 0.3333, 0.2582], ["H", 0.6667, 0.6667, 0.2582], ["H", 0.8333, 0.0, 0.2582], ["H", 0.6667, 0.1667, 0.2582], ["H", 0.8333, 0.5, 0.2582], ["H", 0.0, 0.8333, 0.2582], ["H", 0.0, 0.3333, 0.2582], ["La", 0.0943, 0.1342, 0.731], ["O", 0.4546, 0.6529, 0.7319], ["N", 0.0336, 0.8598, 0.8245], ["La", 0.516, 0.7319, 0.9305], ["La", 0.0609, 0.3114, 0.8433], ["La", 0.112, 0.4609, 0.6785], ["La", 0.0915, 0.7732, 0.7436], ["O", 0.545, 0.9013, 0.6922], ["O", 0.9547, 0.9214, 0.8831], ["O", 0.8099, 0.3262, 0.8227], ["O", 0.8494, 0.6165, 0.8693], ["N", 0.5664, 0.293, 0.6946], ["O", 0.0753, 0.5492, 0.8539], ["O", 0.4172, 0.7995, 0.8296], ["O", 0.5101, 0.1003, 0.8351], ["O", 0.3268, 0.1535, 0.9626], ["La", 0.3158, 0.8608, 0.6728], ["Al", 0.6247, 0.2735, 0.8185], ["O", 0.0024, 0.5055, 0.9647], ["O", 0.3114, 0.6638, 0.9641], ["O", 0.1472, 0.6911, 0.7904], ["La", 0.4515, 0.1514, 0.7383], ["O", 0.8278, 0.6539, 0.9635], ["La", 0.6652, 0.5804, 0.7458], ["O", 0.6568, 0.2902, 0.9006], ["Al", 0.3284, 0.4693, 0.7278], ["La", 0.613, 0.9107, 0.7419], ["O", 0.8886, 0.3704, 0.6996], ["La", 0.6872, 0.1473, 0.677], ["O", 0.988, 0.4917, 0.6383], ["La", 0.5398, 0.679, 0.6727], ["O", 0.1468, 0.4174, 0.7363], ["O", 0.1022, 0.6681, 0.9154], ["O", 0.6539, 0.3223, 0.6367], ["La", 0.3445, 0.6627, 0.7874], ["La", 0.4655, 0.5347, 0.8584], ["O", 0.3255, 0.4304, 0.69], ["O", 0.7062, 0.6932, 0.9081], ["La", 0.0779, 0.2084, 0.9304], ["O", 0.6736, 0.1431, 0.7316], ["O", 0.9013, 0.1132, 0.76], ["Al", 0.1527, 0.6569, 0.9513], ["O", 0.397, 0.8982, 0.7592], ["La", 0.3469, 0.2883, 0.7989], ["La", 0.3863, 0.2632, 0.6648], ["Al", 0.7984, 0.7496, 0.8738], ["O", 0.2894, 0.4639, 0.8165], ["O", 0.1475, 0.3181, 0.6368], ["La", 0.6782, 0.1257, 0.9316], ["O", 0.0104, 0.0008, 0.9622], ["O", 0.677, 0.7587, 0.8493], ["O", 0.6741, 0.3188, 0.9633], ["O", 0.4919, 0.0143, 0.6378], ["La", 0.4129, 0.184, 0.8766], ["O", 0.9528, 0.8774, 0.734], ["O", 0.8712, 0.1768, 0.9628], ["O", 0.6698, 0.8376, 0.6371], ["O", 0.6843, 0.8567, 0.964], ["La", 0.7873, 0.4938, 0.6735], ["O", 0.3965, 0.3757, 0.748], ["La", 0.9328, 0.6005, 0.8201], ["N", 0.214, 0.1816, 0.8469], ["La", 0.2776, 0.7634, 0.8759], ["La", 0.8809, 0.3283, 0.75], ["O", 0.5021, 0.4928, 0.6372], ["O", 0.5494, 0.3771, 0.8345], ["La", 0.9734, 0.8186, 0.9293], ["Al", 0.0435, 0.006, 0.849], ["O", 0.4304, 0.3846, 0.8978], ["O", 0.1709, 0.8302, 0.9645], ["O", 0.7257, 0.6588, 0.6973], ["Al", 0.9919, 0.1532, 0.6504], ["La", 0.6504, 0.9714, 0.8475], ["O", 0.667, 0.7596, 0.7756], ["O", 0.8714, 0.5711, 0.7605], ["O", 0.1611, 0.8436, 0.6368], ["O", 0.351, 0.6168, 0.8897], ["O", 0.2759, 0.9821, 0.9105], ["La", 0.9057, 0.9261, 0.789], ["O", 0.84, 0.6745, 0.637], ["O", 0.56, 0.9312, 0.8935], ["O", 0.9683, 0.2703, 0.892], ["La", 0.9811, 0.8562, 0.6741], ["O", 0.8438, 0.1671, 0.6357], ["N", 0.0107, 0.0083, 0.6371], ["La", 0.9085, 0.457, 0.8929], ["O", 0.9124, 0.0583, 0.8327], ["O", 0.3269, 0.6682, 0.6404], ["Al", 0.3267, 1.0, 0.9476], ["O", 0.5701, 0.2728, 0.7816], ["O", 0.4977, 0.5289, 0.9642], ["La", 0.6133, 0.455, 0.9327], ["O", 0.0917, 0.6943, 0.6954], ["N", 0.4792, 0.9852, 0.9601], ["O", 0.1822, 0.3532, 0.965], ["O", 0.9855, 0.1637, 0.6879], ["La", 0.2793, 0.9433, 0.8066], ["N", 0.2143, 0.0608, 0.7707], ["O", 0.2405, 0.0342, 0.696]]}, "structure_after_r2scan": {"lattice_angstrom": [[9.228, 5.328, 0.0], [-9.228, 5.328, 0.0], [0.0, 0.0, 45.601]], "sites_fractional": [["Si", 0.9953, 0.4967, 0.603], ["Si", 0.1604, 0.8308, 0.6014], ["Si", 0.9991, 0.9954, 0.601], ["Si", 0.1635, 0.334, 0.601], ["Si", 0.3305, 0.6665, 0.6041], ["Si", 0.33, 0.1647, 0.5917], ["Si", 0.4991, 0.4997, 0.6016], ["Si", 0.6672, 0.8337, 0.6024], ["Si", 0.5001, 0.002, 0.6025], ["Si", 0.6652, 0.3293, 0.6009], ["Si", 0.8318, 0.6654, 0.6013], ["Si", 0.8325, 0.1646, 0.5996], ["C", 0.1643, 0.6648, 0.5888], ["C", 0.3311, 0.9972, 0.5872], ["C", 0.1643, 0.1673, 0.5863], ["C", 0.3318, 0.5005, 0.5887], ["C", 0.4976, 0.8331, 0.589], ["C", 0.4992, 0.3327, 0.5868], ["C", 0.6648, 0.6654, 0.5876], ["C", 0.8329, 0.9981, 0.5868], ["C", 0.6655, 0.1644, 0.5871], ["C", 0.8307, 0.4977, 0.5877], ["C", 0.9976, 0.8306, 0.5865], ["C", 0.9985, 0.3334, 0.587], ["Si", 0.1658, 0.6657, 0.5468], ["Si", 0.333, 0.9984, 0.545], ["Si", 0.1655, 0.1669, 0.5446], ["Si", 0.333, 0.5011, 0.5466], ["Si", 0.4997, 0.8332, 0.5469], ["Si", 0.5006, 0.3342, 0.5448], ["Si", 0.6663, 0.6669, 0.5463], ["Si", 0.8327, 0.9987, 0.5459], ["Si", 0.6669, 0.1659, 0.5459], ["Si", 0.8335, 0.4995, 0.5463], ["Si", 0.9988, 0.8321, 0.5458], ["Si", 0.9999, 0.3342, 0.5459], ["C", 0.1667, 0.5, 0.5321], ["C", 0.3333, 0.8333, 0.5321], ["C", 0.1667, 1.0, 0.5321], ["C", 0.3333, 0.3333, 0.5321], ["C", 0.5, 0.6667, 0.5321], ["C", 0.5, 0.1667, 0.5321], ["C", 0.6667, 0.5, 0.5321], ["C", 0.8333, 0.8333, 0.5321], ["C", 0.6667, 1.0, 0.5321], ["C", 0.8333, 0.3333, 0.5321], ["C", 0.0, 0.6667, 0.5321], ["C", 0.0, 0.1667, 0.5321], ["Si", 0.1667, 0.5, 0.4905], ["Si", 0.3333, 0.8333, 0.4905], ["Si", 0.1667, 1.0, 0.4905], ["Si", 0.3333, 0.3333, 0.4905], ["Si", 0.5, 0.6667, 0.4905], ["Si", 0.5, 0.1667, 0.4905], ["Si", 0.6667, 0.5, 0.4905], ["Si", 0.8333, 0.8333, 0.4905], ["Si", 0.6667, 1.0, 0.4905], ["Si", 0.8333, 0.3333, 0.4905], ["Si", 0.0, 0.6667, 0.4905], ["Si", 0.0, 0.1667, 0.4905], ["C", 0.1667, 0.6667, 0.4767], ["C", 0.3333, 0.0, 0.4767], ["C", 0.1667, 0.1667, 0.4767], ["C", 0.3333, 0.5, 0.4767], ["C", 0.5, 0.8333, 0.4767], ["C", 0.5, 0.3333, 0.4767], ["C", 0.6667, 0.6667, 0.4767], ["C", 0.8333, 0.0, 0.4767], ["C", 0.6667, 0.1667, 0.4767], ["C", 0.8333, 0.5, 0.4767], ["C", 0.0, 0.8333, 0.4767], ["C", 0.0, 0.3333, 0.4767], ["Si", 0.1667, 0.6667, 0.4353], ["Si", 0.3333, 0.0, 0.4353], ["Si", 0.1667, 0.1667, 0.4353], ["Si", 0.3333, 0.5, 0.4353], ["Si", 0.5, 0.8333, 0.4353], ["Si", 0.5, 0.3333, 0.4353], ["Si", 0.6667, 0.6667, 0.4353], ["Si", 0.8333, 0.0, 0.4353], ["Si", 0.6667, 0.1667, 0.4353], ["Si", 0.8333, 0.5, 0.4353], ["Si", 0.0, 0.8333, 0.4353], ["Si", 0.0, 0.3333, 0.4353], ["C", 1.0, 0.5, 0.4216], ["C", 0.1667, 0.8333, 0.4216], ["C", 0.0, 0.0, 0.4216], ["C", 0.1667, 0.3333, 0.4216], ["C", 0.3333, 0.6667, 0.4216], ["C", 0.3333, 0.1667, 0.4216], ["C", 0.5, 0.5, 0.4216], ["C", 0.6667, 0.8333, 0.4216], ["C", 0.5, 1.0, 0.4216], ["C", 0.6667, 0.3333, 0.4216], ["C", 0.8333, 0.6667, 0.4216], ["C", 0.8333, 0.1667, 0.4216], ["Si", 1.0, 0.5, 0.3801], ["Si", 0.1667, 0.8333, 0.3801], ["Si", 0.0, 0.0, 0.3801], ["Si", 0.1667, 0.3333, 0.3801], ["Si", 0.3333, 0.6667, 0.3801], ["Si", 0.3333, 0.1667, 0.3801], ["Si", 0.5, 0.5, 0.3801], ["Si", 0.6667, 0.8333, 0.3801], ["Si", 0.5, 1.0, 0.3801], ["Si", 0.6667, 0.3333, 0.3801], ["Si", 0.8333, 0.6667, 0.3801], ["Si", 0.8333, 0.1667, 0.3801], ["C", 0.1667, 0.6667, 0.3663], ["C", 0.3333, 0.0, 0.3663], ["C", 0.1667, 0.1667, 0.3663], ["C", 0.3333, 0.5, 0.3663], ["C", 0.5, 0.8333, 0.3663], ["C", 0.5, 0.3333, 0.3663], ["C", 0.6667, 0.6667, 0.3663], ["C", 0.8333, 0.0, 0.3663], ["C", 0.6667, 0.1667, 0.3663], ["C", 0.8333, 0.5, 0.3663], ["C", 0.0, 0.8333, 0.3663], ["C", 0.0, 0.3333, 0.3663], ["H", 0.1667, 0.6667, 0.3428], ["H", 0.3333, 0.0, 0.3428], ["H", 0.1667, 0.1667, 0.3428], ["H", 0.3333, 0.5, 0.3428], ["H", 0.5, 0.8333, 0.3428], ["H", 0.5, 0.3333, 0.3428], ["H", 0.6667, 0.6667, 0.3428], ["H", 0.8333, 0.0, 0.3428], ["H", 0.6667, 0.1667, 0.3428], ["H", 0.8333, 0.5, 0.3428], ["H", 0.0, 0.8333, 0.3428], ["H", 0.0, 0.3333, 0.3428], ["Si", 0.9966, 0.4974, 0.0004], ["Si", 0.166, 0.8341, 0.0031], ["Si", 0.0023, 0.0022, 0.9984], ["Si", 0.1681, 0.337, 0.9999], ["Si", 0.3335, 0.6667, 0.0013], ["Si", 0.3337, 0.171, 0.0006], ["Si", 0.5002, 0.5039, 0.9996], ["Si", 0.6694, 0.8384, 0.9988], ["Si", 0.4967, 0.9979, 0.9985], ["Si", 0.6694, 0.3278, 0.0001], ["Si", 0.8301, 0.6619, 0.9994], ["Si", 0.8392, 0.1685, 0.9996], ["C", 0.1657, 0.6664, 0.0143], ["C", 0.3328, 0.0023, 0.0141], ["C", 0.1665, 0.1686, 0.0134], ["C", 0.3342, 0.5015, 0.0141], ["C", 0.5002, 0.8336, 0.0133], ["C", 0.5026, 0.3358, 0.0129], ["C", 0.6677, 0.6695, 0.013], ["C", 0.8368, 0.001, 0.0132], ["C", 0.667, 0.1618, 0.0136], ["C", 0.8321, 0.4982, 0.014], ["C", 0.9978, 0.8325, 0.013], ["C", 0.0017, 0.3355, 0.014], ["Si", 0.1663, 0.6662, 0.0557], ["Si", 0.3337, 0.0007, 0.0554], ["Si", 0.166, 0.1668, 0.0549], ["Si", 0.3336, 0.5003, 0.0553], ["Si", 0.5005, 0.8337, 0.0549], ["Si", 0.5006, 0.334, 0.0548], ["Si", 0.6668, 0.6673, 0.0547], ["Si", 0.834, 1.0, 0.0547], ["Si", 0.6666, 0.1651, 0.0548], ["Si", 0.8329, 0.4994, 0.0552], ["Si", 0.9988, 0.8333, 0.055], ["Si", 0.0, 0.3335, 0.0552], ["C", 0.1667, 0.5, 0.0689], ["C", 0.3333, 0.8333, 0.0689], ["C", 0.1667, 1.0, 0.0689], ["C", 0.3333, 0.3333, 0.0689], ["C", 0.5, 0.6667, 0.0689], ["C", 0.5, 0.1667, 0.0689], ["C", 0.6667, 0.5, 0.0689], ["C", 0.8333, 0.8333, 0.0689], ["C", 0.6667, 1.0, 0.0689], ["C", 0.8333, 0.3333, 0.0689], ["C", 0.0, 0.6667, 0.0689], ["C", 0.0, 0.1667, 0.0689], ["Si", 0.1667, 0.5, 0.1104], ["Si", 0.3333, 0.8333, 0.1104], ["Si", 0.1667, 1.0, 0.1104], ["Si", 0.3333, 0.3333, 0.1104], ["Si", 0.5, 0.6667, 0.1104], ["Si", 0.5, 0.1667, 0.1104], ["Si", 0.6667, 0.5, 0.1104], ["Si", 0.8333, 0.8333, 0.1104], ["Si", 0.6667, 1.0, 0.1104], ["Si", 0.8333, 0.3333, 0.1104], ["Si", 0.0, 0.6667, 0.1104], ["Si", 0.0, 0.1667, 0.1104], ["C", 0.1667, 0.6667, 0.1243], ["C", 0.3333, 0.0, 0.1243], ["C", 0.1667, 0.1667, 0.1243], ["C", 0.3333, 0.5, 0.1243], ["C", 0.5, 0.8333, 0.1243], ["C", 0.5, 0.3333, 0.1243], ["C", 0.6667, 0.6667, 0.1243], ["C", 0.8333, 0.0, 0.1243], ["C", 0.6667, 0.1667, 0.1243], ["C", 0.8333, 0.5, 0.1243], ["C", 0.0, 0.8333, 0.1243], ["C", 0.0, 0.3333, 0.1243], ["Si", 0.1667, 0.6667, 0.1657], ["Si", 0.3333, 0.0, 0.1657], ["Si", 0.1667, 0.1667, 0.1657], ["Si", 0.3333, 0.5, 0.1657], ["Si", 0.5, 0.8333, 0.1657], ["Si", 0.5, 0.3333, 0.1657], ["Si", 0.6667, 0.6667, 0.1657], ["Si", 0.8333, 0.0, 0.1657], ["Si", 0.6667, 0.1667, 0.1657], ["Si", 0.8333, 0.5, 0.1657], ["Si", 0.0, 0.8333, 0.1657], ["Si", 0.0, 0.3333, 0.1657], ["C", 1.0, 0.5, 0.1793], ["C", 0.1667, 0.8333, 0.1793], ["C", 0.0, 0.0, 0.1793], ["C", 0.1667, 0.3333, 0.1793], ["C", 0.3333, 0.6667, 0.1793], ["C", 0.3333, 0.1667, 0.1793], ["C", 0.5, 0.5, 0.1793], ["C", 0.6667, 0.8333, 0.1793], ["C", 0.5, 1.0, 0.1793], ["C", 0.6667, 0.3333, 0.1793], ["C", 0.8333, 0.6667, 0.1793], ["C", 0.8333, 0.1667, 0.1793], ["Si", 1.0, 0.5, 0.2209], ["Si", 0.1667, 0.8333, 0.2209], ["Si", 0.0, 0.0, 0.2209], ["Si", 0.1667, 0.3333, 0.2209], ["Si", 0.3333, 0.6667, 0.2209], ["Si", 0.3333, 0.1667, 0.2209], ["Si", 0.5, 0.5, 0.2209], ["Si", 0.6667, 0.8333, 0.2209], ["Si", 0.5, 1.0, 0.2209], ["Si", 0.6667, 0.3333, 0.2209], ["Si", 0.8333, 0.6667, 0.2209], ["Si", 0.8333, 0.1667, 0.2209], ["C", 0.1667, 0.6667, 0.2347], ["C", 0.3333, 0.0, 0.2347], ["C", 0.1667, 0.1667, 0.2347], ["C", 0.3333, 0.5, 0.2347], ["C", 0.5, 0.8333, 0.2347], ["C", 0.5, 0.3333, 0.2347], ["C", 0.6667, 0.6667, 0.2347], ["C", 0.8333, 0.0, 0.2347], ["C", 0.6667, 0.1667, 0.2347], ["C", 0.8333, 0.5, 0.2347], ["C", 0.0, 0.8333, 0.2347], ["C", 0.0, 0.3333, 0.2347], ["H", 0.1667, 0.6667, 0.2582], ["H", 0.3333, 0.0, 0.2582], ["H", 0.1667, 0.1667, 0.2582], ["H", 0.3333, 0.5, 0.2582], ["H", 0.5, 0.8333, 0.2582], ["H", 0.5, 0.3333, 0.2582], ["H", 0.6667, 0.6667, 0.2582], ["H", 0.8333, 0.0, 0.2582], ["H", 0.6667, 0.1667, 0.2582], ["H", 0.8333, 0.5, 0.2582], ["H", 0.0, 0.8333, 0.2582], ["H", 0.0, 0.3333, 0.2582], ["La", 0.0871, 0.1155, 0.7291], ["O", 0.4578, 0.6324, 0.7295], ["N", 0.0441, 0.8326, 0.8256], ["La", 0.5038, 0.6954, 0.9298], ["La", 0.062, 0.2791, 0.846], ["La", 0.1059, 0.4531, 0.6797], ["La", 0.0856, 0.7537, 0.7437], ["O", 0.5452, 0.8922, 0.6931], ["O", 0.9455, 0.8885, 0.8823], ["O", 0.801, 0.3052, 0.8082], ["O", 0.8477, 0.5807, 0.8747], ["N", 0.5579, 0.2793, 0.6943], ["O", 0.0558, 0.5023, 0.8557], ["O", 0.4117, 0.7646, 0.8268], ["O", 0.526, 0.0679, 0.8373], ["O", 0.3292, 0.1633, 0.9642], ["La", 0.3173, 0.8541, 0.6725], ["Al", 0.6156, 0.2329, 0.8167], ["O", 0.0076, 0.513, 0.9644], ["O", 0.3168, 0.664, 0.9647], ["O", 0.1363, 0.6518, 0.7907], ["La", 0.4393, 0.1329, 0.7363], ["O", 0.8269, 0.6513, 0.9633], ["La", 0.667, 0.582, 0.7441], ["O", 0.6644, 0.2637, 0.9024], ["Al", 0.329, 0.4473, 0.7278], ["La", 0.6007, 0.8948, 0.7433], ["O", 0.8866, 0.3678, 0.7017], ["La", 0.6957, 0.1346, 0.6786], ["O", 0.9857, 0.4857, 0.6387], ["La", 0.5352, 0.6675, 0.6721], ["O", 0.1563, 0.4102, 0.7408], ["O", 0.1254, 0.6713, 0.9152], ["O", 0.6469, 0.3158, 0.6362], ["La", 0.3236, 0.6163, 0.7849], ["La", 0.4622, 0.4902, 0.8585], ["O", 0.3093, 0.3953, 0.6911], ["O", 0.6927, 0.6673, 0.9079], ["La", 0.1589, 0.2177, 0.9271], ["O", 0.6682, 0.1313, 0.7337], ["O", 0.9028, 0.0962, 0.7606], ["Al", 0.1625, 0.6634, 0.9519], ["O", 0.3725, 0.866, 0.7572], ["La", 0.3301, 0.2504, 0.7992], ["La", 0.3886, 0.2463, 0.663], ["Al", 0.7943, 0.7124, 0.8747], ["O", 0.2844, 0.434, 0.8178], ["O", 0.1454, 0.3155, 0.637], ["La", 0.6778, 0.0874, 0.9328], ["O", 0.0158, 0.0022, 0.9619], ["O", 0.6746, 0.7096, 0.8481], ["O", 0.6792, 0.3159, 0.9647], ["O", 0.4918, 0.0146, 0.6382], ["La", 0.4216, 0.1495, 0.8771], ["O", 0.9459, 0.8602, 0.73], ["O", 0.8568, 0.1749, 0.9643], ["O", 0.6703, 0.8337, 0.6377], ["O", 0.6676, 0.8511, 0.963], ["La", 0.7808, 0.4796, 0.6726], ["O", 0.3989, 0.3602, 0.7499], ["La", 0.9228, 0.5694, 0.8214], ["N", 0.2159, 0.1527, 0.8487], ["La", 0.2707, 0.7144, 0.8718], ["La", 0.8811, 0.3051, 0.7541], ["O", 0.4966, 0.4845, 0.6372], ["O", 0.5508, 0.3404, 0.8348], ["La", 0.9773, 0.817, 0.9296], ["Al", 0.0454, 0.9753, 0.8495], ["O", 0.4158, 0.3403, 0.901], ["O", 0.1726, 0.8313, 0.9652], ["O", 0.7216, 0.6452, 0.695], ["Al", 0.9915, 0.1508, 0.6504], ["La", 0.643, 0.9201, 0.8463], ["O", 0.667, 0.756, 0.775], ["O", 0.8612, 0.5773, 0.7653], ["O", 0.1622, 0.8426, 0.6369], ["O", 0.3343, 0.5628, 0.8886], ["O", 0.2506, 0.0023, 0.9148], ["La", 0.9144, 0.9045, 0.7884], ["O", 0.8387, 0.668, 0.6369], ["O", 0.5369, 0.8827, 0.8919], ["O", 0.996, 0.2558, 0.8947], ["La", 0.9786, 0.8452, 0.6729], ["O", 0.8432, 0.1635, 0.6357], ["N", 0.0165, 0.0092, 0.6376], ["La", 0.9248, 0.4331, 0.9003], ["O", 0.9132, 0.027, 0.8331], ["O", 0.3277, 0.6647, 0.6407], ["Al", 0.3232, 0.0071, 0.9495], ["O", 0.5078, 0.1866, 0.785], ["O", 0.4983, 0.5131, 0.9637], ["La", 0.6205, 0.4357, 0.9326], ["O", 0.0983, 0.683, 0.6957], ["N", 0.4756, 0.9904, 0.9609], ["O", 0.1769, 0.3457, 0.9643], ["O", 0.9676, 0.1569, 0.6877], ["La", 0.2865, 0.9196, 0.8043], ["N", 0.1863, 0.0274, 0.7703], ["O", 0.2406, 0.0251, 0.6957]]}, "definitions": "The barrier for holes is the channel's valence edge less the insulator's, and that for electrons is the insulator's conduction edge less the channel's. By our own rule, the glass's valence edge passes over one filled level for every 20 anions, which in oxides usually puts it 0.2 to 0.7 eV under the highest, and with nitrogen can put it further. Its conduction edge passes over up to as many empty levels that are spread over fewer than ten atoms.", "run_times": ["r²SCAN and HSE06 on the channel's crystal (8 atoms): 8 s on 16 vCPUs (Intel Xeon).", "melt, quench and vibrations of the glass with PET-MAD, 6 runs (97 atoms): 1,445 to 1,793 s each on 4 vCPUs (AMD EPYC).", "r²SCAN relaxation of the glass in the DFT code, 6 runs (97 atoms): 278 to 640 s each on 16 vCPUs (AMD EPYC, Intel Xeon).", "levels of the glass in the DFT code, once with HSE06 and twice with dielectric-dependent PBE0, 6 runs (97 atoms): 256 to 972 s each on 16 vCPUs (AMD EPYC, Intel Xeon).", "melt and quench of the insulator on the channel with PET-MAD, 10 runs (267 atoms): 594 to 1,360 s each on 16 vCPUs (AMD EPYC, Intel Xeon).", "r²SCAN relaxation of the stack in the DFT code, 10 runs (363 atoms): 257 to 464 s each on 16 vCPUs (AMD EPYC, Intel Xeon)."]}